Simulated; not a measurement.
{"formula": "ZnTi(BO3)2", "space_group": "P2_1/c", "property": "point defect", "of": {"defect": "Zn on Ti's site"}, "method": {"name": "HSE06 supercell at one k-point, with the atoms held where r²SCAN left them after a search in PBEsol, and corrected for its size", "program": "VASP 6.6.1, with our DFT code for the band gap and the permittivities, and pydefect 0.10.1 for the correction", "known_error": "This sort of defect wasn't checked systematically, but donors' levels deeper than 0.1 eV were 0.3 eV from measured ones on average, and anion vacancies' 0.5 eV; it binds localised holes less deeply than our study in r²SCAN, by up to 2 eV in the widest gaps."}, "notes": ["Charges from +4 to −2 were calculated, in a supercell of 120 atoms whose images lie 10.5 Å apart. There, at one mean-value k-point, away from Γ, VASP relaxed 24 defect structures with PBEsol, and then, with r²SCAN, the best at each charge that the defect held. A relaxation stops, often at its first step in the second functional, once it is predicted to gain under 4 meV more in the first or 8 meV in the second, and that gain is counted. One that runs out of steps may have up to 50 meV left. The size correction (after Kumagai and Oba) uses a static permittivity of 17 to 26 by axis.", "Only the nearest neighbours are listed, so longer bonds may be left out.", "In such a compound of Ti, HSE06's gap may be too wide as well as too narrow, and the levels' depths err with it.", "The remaining notes are on the crystal's structure and ground state.", "In a wide-gap oxide of Ti, V, Nb, Ta, Mo or W, the gap in r²SCAN is typically 0 to 15% below the measured edge of absorption, by our tests."], "structure": {"cell": {"a": 4.433, "b": 5.65, "c": 8.614, "beta": 119.54}, "sites": [["Zn", "2a", 0, 0, 0], ["Ti", "2d", 0.5, 0, 0.5], ["B", "4e", 0.2483, 0.1294, 0.7472], ["O", "4e", 0.0642, 0.6735, 0.904], ["O", "4e", 0.2742, 0.1959, 0.9081], ["O", "4e", 0.4766, 0.5385, 0.7628]], "relaxed_in": "r²SCAN", "starting_structure": "a calculated one from the Open Quantum Materials Database"}, "values": {"host_band_gap_eV": 4.38, "stable_charges": [0, -1, -2], "further_charges_may_be_stable": true, "transition_levels": [{"charges": "0/-1", "above_valence_band_eV": null, "below_conduction_band_eV": null}, {"charges": "-1/-2", "above_valence_band_eV": 1.25, "below_conduction_band_eV": 3.14}]}, "ground_state": {"method": "r²SCAN", "program": "our DFT code", "energy_above_hull_meV_per_atom": 72, "magnetic_order": "none"}, "notes_on_the_results": {"notes": ["VASP then ran HSE06 on three of the defect's structures and on the perfect cell, with the atoms held. Those are the states that were stable in r²SCAN or might become so, and the hybrid hasn't tested any other charge. The valence-band top is the perfect cell's highest level, moved by r²SCAN's step from its k-point to the true top, and the gap of 4.4 eV is HSE06's by our DFT code.", "As the Fermi level rises through the gap, the defect's charge goes from 0 to −1, then −2. (0/−1) isn't settled: at a charge of 0, a further hole may well be held like the one before it, but this method can't show by how much. (−1/−2) lies 1.25 eV above the valence-band top and 3.14 eV below the conduction-band bottom. It isn't known whether the defect can turn positive.", "Counting from the valence-band top, the study from r²SCAN's energies, in the same gap, has (0/−1) not settled; (−1/−2) at 1.70 eV. That study's energy at a charge of −1 isn't plain r²SCAN's, whose self-interaction tends to spread a carrier. The trapped hole's energy is taken from its orbital, as calculated in the same structure without that carrier.", "At a charge of −2, it has 6 O at 2.04 to 2.13 Å, where Ti had 6 O at 1.95 to 2.01 Å. At a charge of −1, with one unpaired electron and 68% of the atoms' spin on one O, it has 6 O at 1.98 to 2.18 Å, where Ti had 6 O at 1.95 to 2.01 Å.", "With self-interaction taken out, the study in r²SCAN traps a hole 1.70 eV from the valence-band top, at a charge of −1. Methods can differ by half an eV or more on such a carrier, even on one structure."]}, "run_times": {"this_property": ["Our DFT code, r²SCAN single point (20 atoms, 48 k-points): 5 s on 4 vCPUs (AMD EPYC).", "Our DFT code, HSE06 single point with band energies (20 atoms, 36 k-points, bands at 5 k-points): 2.6 min on 16 vCPUs (Intel Xeon).", "Our DFT code, r²SCAN single point with band energies (20 atoms, 96 k-points, bands at 4 k-points): 15 s on 4 vCPUs (Intel Xeon).", "Our DFT code, r²SCAN DFPT Γ-point phonons, permittivity and Born charges with their ground state (20 atoms, 48 k-points, further k-points of its own for the field's response): 46 s on 16 vCPUs (Intel Xeon).", "pydefect, finite-size charge corrections, 38 runs: 2 to 9 s each on 4 vCPUs (AMD EPYC), summing to 1.9 min.", "Its runs, timed or not, include those on the perfect crystal, and the semilocal search for the defect's structures."]}}